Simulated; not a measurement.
{"formula": "Ca8Pd2Ga", "space_group": "Cm", "property": "orbital make-up of the electronic states", "method": {"name": "r²SCAN, with Löwdin's projections of the states", "program": "our DFT code", "known_error": "In our tests on 61 crystals, our DFT code and VASP agreed within 0.05 eV on a centre and 1 point on a share nine times in ten, but another choice of orbitals often changes a share by 10 to 60% of itself, and typically moves a centre by 0.1 eV, or by 0.3 for an early metal's d and 0.7 for a metal's p."}, "notes": ["Our DFT code projects the states on free atoms' orbitals, made orthogonal by Löwdin's method, and our own script averages over energy, so counts and shares are approximate.", "A shell's centre is the mean energy of the middle 80% of its filled states, over all its element's atoms, and its marks are the means around their 10% and 90% points. Its count includes its share of the bonds, so a formally empty shell has one too.", "Energies are from the Fermi level, and states are counted down to −12 eV, or −17 for Ga 4s and Ga 4p. A shell may have gaps between its marks, so its centre is a mean and needn't be a level. Weight in a distant band can pull a mark far out, and the centre too.", "Densities of states are of both spins, and are converged to about 5%, except beside narrow peaks and in dips. Those at the Fermi level are averaged over about 0.1 eV, so beside a steep edge they take in its tail.", "The rest of the states lies in shells that aren't named, such as most elements' outer s, or in no orbital, as between the atoms. Most metals' empty p shells aren't projected on, so their neighbours' counts and shares take in part of that weight.", "The empty d shell of Ca is projected on for the shares, and not for the counts.", "The d shell of Ca is wide enough to take in part of the neighbours' states, so its weight at the Fermi level can be too high."], "structure": {"cell": {"a": 9.073, "b": 13.436, "c": 5.772, "beta": 104.84}, "sites": [["Ca", "2a", 0, 0, 0], ["Ca", "2a", 0.2616, 0, 0.619], ["Ca", "4b", 0.1297, 0.265, 0.8088], ["Ca", "4b", 0.3279, 0.3686, 0.3887], ["Ca", "4b", 0.4349, 0.1311, 0.2192], ["Pd", "4b", 0.1329, 0.1849, 0.3111], ["Ga", "2a", 0.629, 0, 0.8714]], "relaxed_in": "r²SCAN", "starting_structure": "a calculated one from the Alexandria database"}, "values": {"filled_shells": {"Pd 4d": {"electrons_per_atom": 9.7, "centre_eV": -3.01, "lower_mark_eV": -3.2, "upper_mark_eV": -2.8}, "Ga 4s": {"electrons_per_atom": 1.7, "centre_eV": -5.59, "lower_mark_eV": -6.0, "upper_mark_eV": -2.7}, "Ga 4p": {"electrons_per_atom": 3.6, "centre_eV": -1.05, "lower_mark_eV": -2.2, "upper_mark_eV": -0.2}}, "states_at_the_fermi_level_per_eV_per_atom": 0.58, "mean_states_per_eV_per_atom_in_ranges_from_the_fermi_level": {"−1.5 to 0 eV": 0.56, "−0.3 to 0 eV": 0.75, "0 to 0.3 eV": 0.54, "0 to 1.5 eV": 0.92}, "shares_at_the_fermi_level_percent": {"Ca 3d": 54, "Ga 4p": 16, "Pd 4d": 2, "the rest": 28}, "states_at_the_fermi_level_per_eV_per_atom_of_its_element": {"Ca 3d": 0.43, "Pd 4d": 0.051, "Ga 4s": 0.016, "Ga 4p": 1.01}}, "ground_state": {"method": "r²SCAN", "program": "our DFT code", "energy_above_hull_meV_per_atom": 86, "magnetic_order": "none"}, "notes_on_the_results": {"notes": ["Within 1.5 eV of the Fermi level the density of states, per eV and atom and averaged over about 0.1 eV, is highest (1.40) at +1.35 eV. Within 1.5 eV of the Fermi level it is lowest (0.37) at −1.20 eV."]}, "run_times": {"this_property": ["Our DFT code, r²SCAN single point with density of states, 2 runs (11 atoms, 175 k-points, 972-point k-mesh for the density of states): 87 to 94 s each on 16 vCPUs (AMD EPYC).", "Of these, the runs added for the analysis of the shells (methods run: r²SCAN) used 23 vCPU-minutes.", "Of these, the runs added for the analysis of the Fermi level (methods run: r²SCAN) used 25 vCPU-minutes.", "A calculation may also rest on runs that weren't added for it."]}}